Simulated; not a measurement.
{"material": "A free film of monoclinic (P2₁/c) Hf0.5Zr0.5O2 with (101) faces, 7 layers of cations thick, at its crystal's own lattice, bare", "series": ["A free film of monoclinic (P2₁/c) Hf0.5Zr0.5O2 with (101) faces, at its crystal's own lattice, bare. What changes is the thickness.", "A free film of Hf0.5Zr0.5O2 with faces that come from the fluorite cube's {110}, 7 layers of cations thick, at its crystal's own lattice, bare. What changes is the phase and its face.", "A free film of a compound in the phase monoclinic (P2₁/c) with (101) faces, 7 layers of cations thick, at its crystal's own lattice, bare. What changes is the compound."], "method": "Plane-wave PAW DFT in VASP 6.6.1, with static nuclei and a 600 eV cutoff, on a neutral periodic film of Hf7Zr7O28 with 14 Å of vacuum and a dipole correction. It was cut from the crystal's r²SCAN+rVV10 structure (indexed on a cell of 5.107, 5.209 and 5.268 Å at 90.0°, 99.2° and 90.0°), with a face of 5.209 × 7.902 Å at 90.0°. Hf and Zr fill alternate planes, which cross the film. Energies are on a 2×1 k-mesh that is shifted off Γ. Levels are on a 2×2 one with Γ, which can miss a band's edge, and so are HSE06's energies, as differences from r²SCAN+rVV10's. One-shot HSE06 is HSE06's energy and levels on r²SCAN+rVV10's orbitals, without self-consistency. There is no vibrational energy, substrate or electrode. The learned potential PET-MAD, with an electrostatic term of ours, relaxed 1237 arrangements of a face on 3 cuts of the crystal, with the inside held, and then 39 whole films. It also relaxed 6 starts made from the forms that like films take at another thickness or strain, in a smaller cell or in a like compound, or from its own with Hf and Zr exchanged. With steps from PET-MAD, r²SCAN+rVV10 relaxed 1 structure. No larger cell was searched, and no other phase unless this film or a like one fell into it. Every atom was free, with no symmetry. The other functionals' values are single points on that structure and on its crystal's. By our own marks, a film keeps its phase if at most a twentieth of its middle layers' bonds break, as few are new, and as vectors they lie within 0.42 Å of the crystal's on average. A bond that moves by over 1.2 Å counts as broken.", "known_errors": ["r²SCAN+rVV10's bare surface energies, as means over Wulff shapes, against 17 measured on oxides, nearly all by calorimetry on powders: 28% off on average (our mark is 25%), and 7 are too large in size; the changes between them are 79% off (mark 50%), and 37 of 49 go the right way. This missed our marks. The measurements disagree too: monoclinic ZrO2 has 3.45 J/m² by its heat of solution (Radha et al., 2009), and 1.93 by that of adsorbing water (Drazin and Castro, 2015).", "r²SCAN+rVV10's shifts of the outer atoms, against 18 from diffraction on TiO2, Al2O3, MgO and ZnO: 64% off on average (our mark is 40%), and 12 are too large in size; 16 of 18 have the right sign. This missed our marks.", "The crystals' ionisation energies in HSE06, one-shot or self-consistent, against 9 from photoemission on oxides and GaN: 7% off on average (our mark is 10%), and 3 are too large in size; the changes between them are 71% off (mark 50%), and 24 of 27 go the right way. This missed our marks.", "A search with twice the effort, from another seed, found a lower form, by over 0.02 J/m², in 0 of 40 bare films that keep their phase. The largest gain was 0.00 J/m², or 0% of their mean surface energy.", "The records give the forms so found, but a film with no such start may have missed as much.", "In PBEsol, Quantum ESPRESSO's energies for each area differ from VASP's by 1.1% on average, in 82 of our bare films.", "On average over the 306 of our bare Hf0.5Zr0.5O2 films that had both, one-shot HSE06 differs from self-consistent HSE06 by 0.2% in the energy for each area, +0.05 eV (+0.6%) in the ionisation energy and +0.13 eV (+2.4%) in the gap."], "thickness_at_the_crystal's_density_nm": 1.18, "r²SCAN+rVV10_phase": "Of the 70 bonds that its middle has as cut, it has broken 2, and it has made 0 new. As vectors they lie 0.25 Å from the crystal's. The coordination there is 6.6. So it keeps its phase.", "energies": {"about": "The film's energy over that of its crystal, for the area of its two faces, so it's their mean.", "surface_energy_J_per_m2": {"r²SCAN+rVV10": 2.02, "r²SCAN": 1.777, "PBEsol": 1.684, "LDA": 1.935, "one-shot HSE06": 1.636, "HSE06": 1.633, "spread_as_percent_of_the_main_value": 19}, "the_compound's_usual_phase": "monoclinic (P2₁/c)", "the_film's_energy_over_that_phase's_crystal_meV_per_cation": {"r²SCAN+rVV10": 741.4, "r²SCAN": 652.2, "PBEsol": 617.8, "LDA": 710.0, "one-shot HSE06": 600.4, "HSE06": 599.4}}, "r²SCAN+rVV10_stress": {"about": "The film's stress beyond its crystal's, as the mean of its two faces. It's positive where a face would shrink, and x is along the cell's first axis.", "surface_stress_N_per_m": {"xx": 1.72, "yy": -0.11, "xy": 1.22}}, "levels_eV": {"the_top's_vacuum_over_the_bottom's": {"r²SCAN+rVV10": 0.02, "r²SCAN": 0.02, "PBEsol": 0.02, "LDA": 0.01, "HSE06": 0.01}, "about_the_edges": "Against the vacuum beside each face. The film's own edges are its last filled and first empty levels, wherever in the film they lie. The crystal's edges are those of the bulk, placed by the mean potential at the middle layers' cations, so they leave out surface states and confinement.", "the_film's_own_edges": {"r²SCAN+rVV10": {"top": {"ionisation_energy": 6.46, "electron_affinity": 1.97}, "bottom": {"ionisation_energy": 6.44, "electron_affinity": 1.95}, "gap": 4.49}, "one-shot HSE06": {"top": {"ionisation_energy": 7.2, "electron_affinity": 1.5}, "bottom": {"ionisation_energy": 7.18, "electron_affinity": 1.47}, "gap": 5.71}, "HSE06": {"top": {"ionisation_energy": 7.12, "electron_affinity": 1.56}, "bottom": {"ionisation_energy": 7.11, "electron_affinity": 1.55}, "gap": 5.56}}, "the_crystal's_edges": {"r²SCAN+rVV10": {"top": {"ionisation_energy": 6.3, "electron_affinity": 2.03}, "bottom": {"ionisation_energy": 6.27, "electron_affinity": 2.01}, "gap": 4.27}, "one-shot HSE06": {"top": {"ionisation_energy": 7.03, "electron_affinity": 1.58}, "bottom": {"ionisation_energy": 7.01, "electron_affinity": 1.56}, "gap": 5.45}, "HSE06": {"top": {"ionisation_energy": 6.95, "electron_affinity": 1.59}, "bottom": {"ionisation_energy": 6.94, "electron_affinity": 1.58}, "gap": 5.35}}}, "r²SCAN+rVV10_structure": {"about": "Coordinations are Hoppe's effective ones, with their weighted bond lengths. An anion's charge is Bader's, with its hydrogens'. A face's anions are those down to 1.2 Å under its outer layer of cations.", "space_group_within_0.05_A": "P1", "its_cut_leaves_two_like_faces": true, "the_crystal": {"coordination": 6.7, "bond_A": 2.134, "bader_charge_e": 2.66, "anions": ["4 O on 3 cations at 2.09 Å, -1.31 e", "4 O on 4 cations at 2.20 Å, -1.36 e"]}, "layers_of_cations_from_the_top": {"coordination": [4.8, 5.9, 6.7, 6.5, 6.7, 5.8, 4.8], "bond_A": [2.03, 2.117, 2.13, 2.132, 2.132, 2.111, 2.029], "bader_charge_e": [2.56, 2.66, 2.66, 2.66, 2.66, 2.65, 2.56]}, "spacings_between_them_A": [1.233, 1.976, 1.651, 1.649, 1.976, 1.228], "their_changes_from_the_crystal's_percent": [-26.7, 17.7, -1.9, -1.8, 17.5, -26.9], "each_face's_anions_and_any_foreign_ones_inside": {"top": ["2 O on 2 cations at 1.99 Å, -1.26 e", "3 O on 3 cations at 2.12 Å, -1.32 e", "1 O on 4 cations at 2.18 Å, -1.36 e"], "bottom": ["2 O on 2 cations at 1.99 Å, -1.26 e", "2 O on 3 cations at 2.13 Å, -1.32 e", "1 O on 4 cations at 2.19 Å, -1.36 e"]}, "cell_A": [[5.209, 0.0, 0.0], [0.0, 7.902, 0.0], [0.0, 0.0, 25.0]], "fractional_positions": {"O": "0.6992 0.9783 0.7200; 0.2229 0.3437 0.7113; 0.2718 0.7555 0.7043; 0.7384 0.3728 0.6916; 0.2361 0.0836 0.6465; 0.7875 0.7001 0.6463; 0.7458 0.1075 0.6247; 0.1894 0.5090 0.6226; 0.2687 0.8311 0.5809; 0.6803 0.4436 0.5781; 0.3100 0.2392 0.5581; 0.7671 0.8529 0.5518; 0.8112 0.1811 0.5110; 0.2463 0.5741 0.5098; 0.1875 0.9808 0.4898; 0.7584 0.5859 0.4890; 0.2422 0.3102 0.4473; 0.6889 0.9231 0.4408; 0.3182 0.7187 0.4207; 0.7383 0.3339 0.4201; 0.8114 0.6540 0.3769; 0.2573 0.0487 0.3749; 0.2050 0.4615 0.3543; 0.7643 0.0772 0.3528; 0.2686 0.7886 0.3080; 0.7200 0.4077 0.2946; 0.7809 0.8205 0.2886; 0.2856 0.1872 0.2800", "Zr": "0.9378 0.1532 0.6963; 0.4561 0.3170 0.6338; 0.9499 0.6297 0.5661; 0.4643 0.8036 0.4982; 0.9580 0.1134 0.4348; 0.4852 0.2865 0.3435; 0.9608 0.5983 0.3061", "Hf": "0.0385 0.5626 0.6920; 0.5095 0.8755 0.6560; 0.0436 0.0498 0.5656; 0.5386 0.3599 0.5014; 0.0524 0.5318 0.4330; 0.5459 0.8438 0.3662; 0.0645 0.0046 0.3053"}}, "run_times": ["a crystal's r²SCAN+rVV10 relaxation in VASP, with steps from PET-MAD, 5 runs (12 to 24 atoms): 246 to 776 s each on 16 vCPUs (AMD EPYC, Intel Xeon).", "a search of the faces with the learned potential PET-MAD, 4 runs (42 atoms): 191 to 446 s each on 16 vCPUs (AMD EPYC, Intel Xeon).", "a film's r²SCAN+rVV10 relaxation in VASP, with steps from PET-MAD (42 atoms): 422 s on 16 vCPUs (Intel Xeon).", "relaxations with the learned potential PET-MAD, 2 runs (42 atoms): 36 to 44 s each on 8 vCPUs (Intel Xeon).", "a film's single points in VASP, in r²SCAN+rVV10, r²SCAN, PBEsol and the LDA, with Bader's charges by critic2 (42 atoms): 648 s on 16 vCPUs (AMD EPYC).", "a film's one-shot HSE06 single point in VASP, after one in r²SCAN+rVV10 (42 atoms): 551 s on 16 vCPUs (Intel Xeon).", "a film's HSE06 single point in VASP, after one in r²SCAN+rVV10 (42 atoms): 4,735 s on 32 vCPUs (Intel Xeon).", "a crystal's single points in VASP, in r²SCAN+rVV10, r²SCAN, PBEsol and the LDA, with Bader's charges by critic2 (12 atoms): 245 s on 8 vCPUs (AMD EPYC).", "a crystal's one-shot HSE06 single point in VASP, after one in r²SCAN+rVV10, 2 runs (12 atoms): 210 to 292 s each on 8 vCPUs (AMD EPYC).", "a crystal's HSE06 single point in VASP, after one in r²SCAN+rVV10, 2 runs (12 atoms): 929 s each on 32 vCPUs (AMD EPYC, Intel Xeon).", "a crystal's single points in VASP, in r²SCAN+rVV10, r²SCAN, PBEsol and the LDA, with Bader's charges by critic2 (12 atoms): 322 s on 16 vCPUs (AMD EPYC)."]}